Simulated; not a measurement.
{"formula": "AgAlTeSe", "space_group": "I2_12_12_1", "property": "point defect", "of": {"defect": "N on Te's site"}, "method": {"name": "r²SCAN+rVV10 supercell at one k-point, searched from several starting structures in PBEsol, corrected for its size, and set against HSE06's band edges", "program": "VASP 6.6.1, with our DFT code for the band edges and the permittivity, and pydefect 0.10.1 for the correction", "known_error": "Twenty-four acceptors' levels were 0.26 eV from measured ones on average, and mostly too deep; formation energies were 0.5 eV off for Schottky and Frenkel pairs, nearly all in halides, and a like calculation of neutral oxygen vacancies was 0.8 eV off."}, "notes": ["Charges from +1 to −1 were calculated, in a supercell of 48 atoms whose images lie 11.4 Å apart. There, at one mean-value k-point, away from Γ, VASP relaxed eight defect structures with PBEsol, and then, with r²SCAN+rVV10, the best at each charge that the defect held. A relaxation stops, often at its first step in the second functional, once it is predicted to gain under 4 meV more in the first or 8 meV in the second, and that gain is counted. One that runs out of steps may have up to 50 meV left. The size correction (after Kumagai and Oba) uses a static permittivity of 8.8 to 9.2 by axis.", "N₂ is taken as no richer than at 1000 K and 1 bar, and all else is at 0 K.", "Only the nearest neighbours are listed, so longer bonds may be left out.", "The remaining notes are on the crystal's structure and ground state.", "r²SCAN+rVV10 puts Cu's and Ag's filled d levels too high, so such a compound's gap is typically 0.6 to 1.1 eV too narrow, and can close.", "With spin–orbit coupling a gap in r²SCAN+rVV10 is usually too narrow, so it needn't be nearer the real one than the gap without."], "structure": {"cell": {"a": 6.078, "b": 6.281, "c": 11.382}, "sites": [["Ag", "4c", 0, 0.25, 0.1107], ["Al", "4c", 0, 0.25, 0.6164], ["Te", "4a", 0.7328, 0, 0.25], ["Se", "4b", 0.25, 0.9593, 0]], "relaxed_in": "r²SCAN+rVV10", "starting_structure": "a calculated one, made by putting other elements into a structure from the Materials Project or the Crystallography Open Database and relaxing it with the learned potential PET-OMat"}, "values": {"host_band_gap_eV": 2.07, "stable_charges": [0, -1], "transition_levels": [{"charges": "0/-1", "above_valence_band_eV": 0.1, "below_conduction_band_eV": 1.97, "kind": "shallow acceptor"}], "formation_energy_with_fermi_level_at_valence_band_top_eV": {"0": 3.56, "-1": 3.65}, "formation_energy_with_fermi_level_in_mid_gap_eV": 2.62, "growth_for_these_energies": {"favours_the_defect": "most", "chemical_potentials_from_elements_at_0_K_eV": {"N": -1.89, "Te": 0.0}, "in_equilibrium_with": ["the phases into which the crystal would decompose, in its place", "elemental Te", "solid AgAlTe₂ from the Materials Project", "solid Ag₂Te from our own calculations", "solid AlN from the Materials Project"]}}, "ground_state": {"method": "r²SCAN+rVV10", "program": "our DFT code", "energy_above_hull_meV_per_atom": 27, "magnetic_order": "none"}, "notes_on_the_results": {"notes": ["Aligned by the mean electrostatic potential, HSE06's valence-band top lies 0.36 eV below r²SCAN+rVV10's, and its conduction-band bottom 0.14 eV above r²SCAN+rVV10's, whose gap is 1.57 eV with the supercell's settings. These values leave out spin–orbit coupling, which narrows the ground state's gap by 0.14 eV. Unless it is said below, a deep level stays put while those edges move, so its depth changes by that edge's shift.", "The level (0/−1) is shallow: no deeper state of its hole was found by a search that began in PBEsol, and a hydrogen-like model with a calculated band mass of 0.57 free-electron masses binds it by roughly 0.095 eV.", "At a charge of −1, it has 2 Al at 1.81 Å and 2 Ag at 2.28 Å, where Te had 2 Al at 2.60 Å and 2 Ag at 2.76 Å, and lies 0.5 Å off the site, and 2 Ag atoms have moved 0.8 to 0.9 Å towards the defect's site.", "These energies put the crystal 27 meV per atom above its competing phases of other formulas, which is within the functional's error, so it is taken as level with them, which narrows the chemical potentials' range or fixes them."]}, "run_times": {"this_property": ["Our DFT code, r²SCAN single point, 2 runs (8 atoms): 12 s (48 k-points) and 19 s (180 k-points) on 4 vCPUs (AMD EPYC).", "Our DFT code, r²SCAN single point with band energies, 2 runs (8 atoms, 48 k-points): 9 s (bands at 4 k-points) and 21 s (bands at 76 k-points) on 4 vCPUs (AMD EPYC).", "Our DFT code, HSE06 single point with band energies (8 atoms, 48 k-points, bands at 2 k-points): 57 s on 16 vCPUs (AMD EPYC).", "Our DFT code, r²SCAN single point with band energies (8 atoms, 5×5×5 k-mesh, bands at 4 k-points): 12 s on 4 vCPUs (AMD EPYC).", "Our DFT code, r²SCAN DFPT Γ-point phonons, permittivity and Born charges with their ground state (8 atoms, 72 k-points, 6×6×6 k-mesh for the density and further k-points of its own for the field's response): 56 s on 16 vCPUs (AMD EPYC).", "pydefect, finite-size charge corrections, 7 runs: 2 to 3 s each on 4 vCPUs (Intel Xeon), summing to 16 s.", "Its runs, timed or not, include those on the perfect crystal, and any on an element, but not those behind its hull of competing phases."]}}